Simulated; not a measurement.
{"formula": "Cu(C4H4N2)(SCN)", "space_group": "P2_1", "property": "point defect", "of": {"defect": "C vacancy", "site": ["C", "2a", 0.1078, 0.8489, 0.5483]}, "method": {"name": "r²SCAN+rVV10 supercell at one k-point, searched from several starting structures in PBEsol, corrected for its size, and set against HSE06's band edges", "program": "VASP 6.6.1, with our DFT code for the band edges and the permittivity, and pydefect 0.10.1 for the correction"}, "notes": ["The remaining notes are on the crystal's structure and ground state.", "r²SCAN+rVV10 puts Cu's and Ag's filled d levels too high, so such a compound's gap is typically 0.6 to 1.1 eV too narrow, and can close."], "caution": "Some of these results are doubtful; see the notes after them.", "structure": {"cell": {"a": 3.695, "b": 10.457, "c": 8.198, "beta": 98.17}, "sites": [["Cu", "2a", 0.2016, 0, 0.0967], ["C", "2a", 0.1078, 0.8489, 0.5483], ["C", "2a", 0.194, 0.7192, 0.5462], ["C", "2a", 0.2881, 0.2895, 0.0848], ["C", "2a", 0.3052, 0.6728, 0.404], ["C", "2a", 0.3201, 0.7581, 0.2753], ["N", "2a", 0.1264, 0.928, 0.4229], ["N", "2a", 0.2335, 0.8818, 0.2854], ["N", "2a", 0.2443, 0.1789, 0.097], ["H", "2a", 0.019, 0.893, 0.6557], ["H", "2a", 0.1707, 0.6583, 0.6508], ["H", "2a", 0.3812, 0.5738, 0.3914], ["H", "2a", 0.403, 0.7285, 0.1595], ["S", "2a", 0.3452, 0.4447, 0.0697]], "relaxed_in": "r²SCAN+rVV10", "starting_structure": "a measured one from the Crystallography Open Database"}, "values": {"host_band_gap_eV": 2.5, "stable_charges": [0], "transition_levels": [], "formation_energy_with_fermi_level_at_valence_band_top_eV": {"0": -0.84, "-2": 4.74}, "formation_energy_with_fermi_level_in_mid_gap_eV": -0.84, "growth_for_these_energies": {"chemical_potentials_from_elements_at_0_K_eV": {"C": 0.0}, "in_equilibrium_with": ["the phases into which the crystal would decompose, in its place", "elemental C", "solid C₃H₆N₆"]}}, "ground_state": {"method": "r²SCAN+rVV10", "program": "our DFT code", "energy_above_hull_meV_per_atom": 309, "magnetic_order": "none"}, "notes_on_the_results": {"notes": ["Its formation energy is below zero at every Fermi level, so either the crystal takes up this defect in bulk, or a competing phase that would limit it isn't listed.", "Charges from +2 to −2 were calculated, in a supercell of 84 atoms whose images lie 9.5 Å apart. There, at one mean-value k-point, away from Γ, VASP relaxed 16 defect structures with PBEsol, and then, with r²SCAN+rVV10, the best at each charge that the defect held. A relaxation stops, often at its first step in the second functional, once it is predicted to gain under 4 meV more in the first or 8 meV in the second, and that gain is counted. One that runs out of steps may have up to 50 meV left. The size correction (after Kumagai and Oba) uses a static permittivity of 4.2 to 5.2 by axis. Of two sites it is on the one that is lowest at a charge of 0, by 0.30 eV in PBEsol. Its other charges were started only there, and on another site its levels may differ. Of the five sites that C has, only three were calculated.", "Aligned by the mean electrostatic potential, HSE06's valence-band top lies 0.59 eV below r²SCAN+rVV10's, and its conduction-band bottom 0.42 eV above r²SCAN+rVV10's, whose gap is 1.49 eV with the supercell's settings. Unless it is said below, a deep level stays put while those edges move, so its depth changes by that edge's shift.", "The defect is neutral at every Fermi level, with no level in the gap. No negative state was found to be stable in the gap (though the crossing (0/−2) lies only 0.28 eV inside the conduction band).", "At a charge of 0, one H atom nearby moves 2.2 Å, into the empty site, and then has 1 N at 1.01 Å, while 2 other H atoms move 1.1 to 1.9 Å towards the site, and 3 atoms have between them formed 1 H–N bond of 1.01 Å and 1 C–N bond of 1.35 Å.", "At a charge of −2 it or the atoms near it can rearrange, but the best such structure that was found misses being stable by 0.57 eV where it comes nearest: one H atom nearby moves 2.5 Å away from the site, and then has 1 C at 1.10 Å, while one other H atom moves 1.7 Å towards the site, and 4 atoms have between them formed 1 C–H bond of 1.10 Å and 1 C–N bond of 1.35 Å.", "By these energies the crystal can't form from H₂ and N₂ at 1000 K and 1 bar (−0.71 eV for H and −1.03 eV for N), so, of the growths that its competing phases allow, the one that needs the least of those gases is taken, whether or not it is the best. These energies put the crystal 309 meV per atom above its competing phases of other formulas, so it is taken as level with them, which narrows the chemical potentials' range or fixes them.", "At a charge of −2 at least one starting structure didn't settle, or rearranged the whole cell, and is left out. It didn't settle on every site, so a lower one may have been missed.", "These numbers aren't settled, and are only for information. With the Fermi level at the valence-band top, the formation energy came out at 2.54 eV at a charge of −1.", "No growth is in equilibrium with so unstable a crystal. Its own atoms' chemical potentials are on average 0.31 eV higher than those that are used, and one element's may be many times that, which would shift the formation energies, but not the levels.", "The size correction reaches 1.9 eV, so the energy at a charge of −2 is less sure. Only the nearest neighbours are listed, so longer bonds may be left out. HSE06 often makes so wide a gap too narrow, by a few tenths of an eV or, in the widest, by over 2 eV, so levels may lie further from one edge or both than is given, and one just inside the true gap may be missed. The edges' error also passes into the formation energies of charged states, and of those with a shallow or localised carrier.", "The remaining notes are on the crystal's structure and ground state.", "Its volume ends 7% smaller than in the measured structure from which it began. The calculation leaves out thermal and zero-point expansion."], "on_the_method": {"known_error": "This sort of defect wasn't checked systematically, but donors' levels deeper than 0.1 eV were 0.4 eV from measured ones on average, and anion vacancies' 0.6 eV; formation energies were 0.5 eV off for Schottky and Frenkel pairs, nearly all in halides, and a like calculation of neutral oxygen vacancies was 0.8 eV off."}}, "run_times": {"this_property": ["Our DFT code, r²SCAN single point (28 atoms, 36 k-points): 20 s on 4 vCPUs (AMD EPYC).", "Our DFT code, r²SCAN single point (28 atoms, 120 k-points): 16 s on 16 vCPUs (AMD EPYC).", "Our DFT code, r²SCAN single point with band energies, 2 runs (28 atoms, 36 k-points): 10 s (bands at 24 k-points) and 17 s (bands at 98 k-points) on 16 vCPUs (AMD EPYC).", "Our DFT code, r²SCAN single point with band energies (28 atoms, 36 k-points, bands at 10 k-points): 22 s on 4 vCPUs (AMD EPYC).", "Our DFT code, HSE06 single point with band energies (28 atoms, 56 k-points, bands at 3 k-points): 4.8 min on 16 vCPUs (AMD EPYC).", "Our DFT code, r²SCAN single point with band energies (28 atoms, 72 k-points, bands at 4 k-points): 9 s on 16 vCPUs (AMD EPYC).", "Our DFT code, r²SCAN DFPT Γ-point phonons, permittivity and Born charges with their ground state (28 atoms, 72 k-points, further k-points of its own for the field's response): 1.8 min on 16 vCPUs (AMD EPYC).", "pydefect, finite-size charge corrections, 17 runs: 2 to 3 s each on 4 vCPUs, summing to 42 s.", "Its runs, timed or not, include those on the perfect crystal, and any on an element, but not those behind its hull of competing phases."]}}